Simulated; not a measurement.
{"film": "amorphous Al–Sn–Zn oxide (Al:Sn:Zn = 1:2:4)", "defect": "one added H", "series": "Added H atoms in amorphous Al–Sn–Zn oxide (Al:Sn:Zn = 1:2:4), from site to site", "method": "Plane-wave PAW DFT in our DFT code, at the one k-point (¼, ¼, ¼) and at the film's own fixed lattice. r²SCAN found the structures, with the middle of a smooth cutoff at 330 eV in the searches and then at 540 eV. HSE06, DD-PBE0 and HISS are single points at those structures, at 510 eV. DD-PBE0 has 1/ε∞ = 0.287 of exact exchange, by the film's calculated ε∞, and HISS is a double range-separated hybrid. An even number of electrons was relaxed without spin, and then tested for a lower magnetic state in r²SCAN, but in the hybrids only at saddles with a narrow gap. \"HSE06, relaxed\" is no single point, but has each structure converged again in HSE06. At each charge DFT relaxed starting structures about the site, and for a full shell that stayed there a learned potential proposed more. The lowest form at the site was taken, which needn't be the lowest in the cell. Where hops were searched, it then settled, step by step, into any lower minimum that it reaches with its electrons kept, either over less than 0.2 eV or, if that minimum is no hop away, by a way no higher than its lowest hop. Values are for the settled form unless they say otherwise. H was searched throughout one sphere, of radius 3.5 Å about an O, so its forms lie at different places. At +1 it's a hydroxyl. At −1 it was searched as H⁻ on metal, and separately as a hydroxyl beside two electrons that metals trap within 4.2 Å of the H, and a level takes the lower of those in each method unless it says otherwise. That second search mostly began by drawing two metals together as the O between them made way, or by making room for a lone pair on any Sn, Sb or Ge. It had no learned potential, hops or settling, so how fast its form arises is unknown, and charge 0 wasn't started from it. A hop moves an O or H by over 1.5 Å to another site, or changes what an H is bonded to. It keeps any trapped electrons at every minimum and saddle on its way, and in r²SCAN has a barrier back of at least 0.15 eV. Its barrier is r²SCAN's highest saddle over the start, with no zero-point energy or correction for images. Where it has several, those within 0.1 eV of that one were tested too, and some lower ones, as where its prefactor is large. Its rate adds the waiting time over any of them that lengthens the wait by a quarter or more in some method. An untested one may still be the slowest. A rate is along that one way, and counts no time in any minimum but the start. A hop's end may fall further. A single hop may be undone, so these aren't the activation energies of diffusion. Climbing-image nudged elastic bands (NEBs) ran towards the likeliest neighbouring minima. A saddle was sought at each hump, and any that converged was relaxed down both sides, until saddles, or NEBs with no hump, joined the two ends, or a few rounds had run. The lowest hops found are given, with each sort of end in turn. Rates are from harmonic transition-state theory with quantum modes and no thermal expansion, times Skodje and Truhlar's tunnelling factor for a parabolic barrier. A prefactor is one saddle's rate divided by exp(−barrier/kT), so it includes the zero-point energy, which the barrier leaves out. Every method's rate has r²SCAN's prefactor, in which any other mode within 15 cm⁻¹ of zero counts as 15. The modes are the whole cell's, at the lower cutoff. Structures and charges are r²SCAN's. A metal counts as bonded to O and to H within 2.35 and 2.2 Å for Al, 2.6 and 2.35 Å for Sn and 2.5 and 2.25 Å for Zn. A bond to O is broken or made if it passes that by 0.15 Å on both sides. Coordinates are in Å from the O, the vacant site, the H or the middle of two H.", "film's_making": "The film is modelled by 6 cubic and periodic cells of 165 atoms, with no surface and no hydrogen of their own. They're fully oxidised (Al at +3, Sn at +4, Zn at +2), so no cation dopes them, and they have no carriers. A learned potential cooled each from a melt, at 30 K/ps from 1,900 to 700 K, at no pressure. Its cations began mixed at random, and cells so small can't show whether they would separate. r²SCAN relaxed the cells to zero pressure, though a cube keeps a shear stress, mostly of 1 to 2 GPa, and aged them: it put a vacancy (neutral, and +2) or a proton at each O, or a hydride beside each metal atom, relaxed, undid that and relaxed again, and kept forms that were over 0.04 eV lower with no O–O or metal–metal bond. A wider search can still find lower ones. A sputtered or ALD film isn't made so, and its structure may differ.", "known_errors": "A random sample of defects was repeated, across some tens of amorphous oxides of In or Sn with various other cations. At the same structures, 55 r²SCAN barriers differed in VASP by 0.04 eV (root mean square; 5% of their mean). Against the RPA at the same structures, 227 barriers differed by 14% of their mean in r²SCAN, 8% in HSE06, 7% in DD-PBE0 and 18% in HISS (root mean squares). On average r²SCAN's were 7% lower, and HISS's 7% higher. The following tests are of the same methods in amorphous In–Ga–Zn oxides, and not in this film. At 34 sites r²SCAN's search was repeated with twice the effort and another seed. Of their 50 lowest barriers, 37 stayed within 0.05 eV. The rest moved by a median of 24%, and three several-fold, mostly as the defect began in another form. At the full cutoff and with opposite finite differences, 12 hops' r²SCAN prefactors moved by 0.08 of a decade (root mean square; 20%), but the harmonic approximation itself wasn't tested. Converged again in cells eight times as large, in r²SCAN at the lower cutoff, 61 barriers moved by 0.10 eV (root mean square; 12% of their mean), and most where the defect rearranges the film widely. Nine more had saddles whose filled level lay over r²SCAN's conduction edge or within 0.3 eV of it, and at least four of those ionised. Even with their electrons kept at the defect, the nine fell by 25% on average (17% in HSE06 at those structures), and two by over 75%. ", "lab_check": "Nothing that this method gives for defects in this film has been checked against measurements. Against six measured amorphous oxides with Sn or Mg, HSE06's gaps were on average 31% too narrow, and HISS's and DD-PBE0's 12 and 15% off (root mean squares). What follows is of the same method in oxides of In, Ga and Zn alone. We found no measurement of single hops in a film, or of H⁻'s, so only H⁺'s long-range diffusion was tested. For H⁺ in crystalline In₂O₃, HSE06's diffusivity at 450 °C was 6 times the measured one, within our bar of 30 times, but its activation energy was 44% (0.21 eV) too high, which misses our bar of 25%. In amorphous InGaZnO₄, HSE06's diffusivity (a geometric mean of eight cells) was off from four measured ones by a factor of 12 (from the logarithms' root mean square), within the bar of 30, being about 12 times too low at 100 °C and 19 times too high at 400. Its activation energy was 54% (0.44 eV) over the slope through those four, which misses the bar of 25%, and the other methods' were 46 to 68% over. The search was widened after the first comparison, in which HSE06 had a factor of 14 and 61%. The four are from one study, by way of a later paper's figure, of films rich in H whose ratio we took to be 1:1:1, and don't lie on one line: deuterium's slope up to 200 °C is 0.89 eV, and H's from 300 °C is 1.29. In crystalline ZnO, where we set no bar as measured slopes disagree, HSE06's diffusivity at 300 °C was about 85 times two measured ones, which traps may lower. Models of films' anneals and transistors' drift that were built on like calculations have missed their tests against measurements.", "cell": {"atoms": "Al10 Sn20 Zn40 O95", "side_Å": 12.65, "film's_density_g/cm³": 5.56}, "site": "cell 3, site 139, an O that was chosen at random, apart from its cell's others", "charges": [{"charge": "+1", "start": {"hydrogen_is": "a hydroxyl", "hydrogen": [{"nearest_O_Å": 1.015, "next_O_Å": 1.64, "between_those_O_Å": 2.63, "nearest_O's_metals": "Zn at 1.97 Å (4 O), Sn at 2.15 Å (6 O), Zn at 2.24 Å (5 O)", "Bader_charge_e": 0.62}]}, "search": "40 relaxations at neighbouring places, 81 NEBs and 95 saddles", "hops": [{"hop": "the proton moves to another O", "saddles_on_the_way": 3, "at_the_highest": "H turns on its O", "H_moves_Å": [2.92], "film's_change": {"furthest_move": "Zn by 1.14 Å", "move_over_0.5_Å": "1 Zn and 1 O", "bonds_broken": "1 Zn–O", "bonds_made": "1 Zn–O"}, "saddle": {"its_unstable_mode_moves_most": "H", "hydrogen": [{"nearest_O_Å": 0.975, "next_O_Å": 2.07, "between_those_O_Å": 2.87, "nearest_O's_metals": "Al at 1.87 Å (4 O), Al at 1.87 Å (5 O)", "Bader_charge_e": 0.59}], "atoms_within_3.5_Å_of_the_moving_H_xyz": "H 0.00 0.00 0.00; O 0.23 0.50 0.81; O 0.95 -0.93 -1.58; Al 0.85 -1.05 1.67; Al -0.23 2.17 0.09; O -1.09 1.40 -1.40; O -1.96 -1.17 -0.78; Sn -0.84 -0.47 -2.33; O -0.67 -1.82 1.93; O 2.13 -1.91 0.88; Zn -2.28 -0.85 2.09; O 1.15 2.80 -1.07; O 3.17 0.97 0.29; Zn 1.80 -2.68 -0.91; O -1.97 2.81 0.47", "imaginary_wavenumber_cm⁻¹": 539}, "end": {"hydrogen_is": "a hydroxyl", "hydrogen": [{"nearest_O_Å": 0.994, "next_O_Å": 1.9, "between_those_O_Å": 2.88, "nearest_O's_metals": "Al at 1.87 Å (5 O), Al at 1.87 Å (4 O)", "Bader_charge_e": 0.61}]}, "end_over_the_start_eV": {"r²SCAN": 0.2, "HSE06": 0.21, "DD-PBE0": 0.22, "HISS": 0.24, "HSE06, relaxed": 0.21}, "barrier_eV": {"r²SCAN": 0.43, "HSE06": 0.44, "DD-PBE0": 0.44, "HISS": 0.46, "HSE06, relaxed": 0.44}, "barrier's_range_across_methods": {"eV": 0.03, "percent_of_their_mean": 6}, "repeats": [{"method": "Exact exchange with RPA correlation in our DFT code, on r²SCAN's orbitals, with a screening cutoff of 200 eV and at the same k-point and structures. The program warns of so coarse a mesh, but in one InGaZnO₄ cell a 2×2×2 one moved a level and two barriers by under 0.01 eV (about 1% of a barrier).", "barrier_eV": 0.4}], "zero-point_change_eV": 0.0, "rates": {"100 °C": {"prefactor_THz": 2.4, "log10_of_the_rate_per_second": {"r²SCAN": 6.5, "HSE06": 6.5, "DD-PBE0": 6.4, "HISS": 6.2, "HSE06, relaxed": 6.4}, "range_in_decades": 0.4, "H's_rate_over_D's": 1.2}, "250 °C": {"prefactor_THz": 2.6, "log10_of_the_rate_per_second": {"r²SCAN": 8.3, "HSE06": 8.2, "DD-PBE0": 8.2, "HISS": 8.0, "HSE06, relaxed": 8.2}, "range_in_decades": 0.3, "H's_rate_over_D's": 1.2}, "400 °C": {"prefactor_THz": 2.8, "log10_of_the_rate_per_second": {"r²SCAN": 9.2, "HSE06": 9.2, "DD-PBE0": 9.2, "HISS": 9.0, "HSE06, relaxed": 9.1}, "range_in_decades": 0.2, "H's_rate_over_D's": 1.2}}}, {"hop": "the proton moves to another O", "saddles_on_the_way": 5, "H_moves_Å": [3.79], "film's_change": {"furthest_move": "Zn by 1.38 Å", "move_over_0.5_Å": "4 Zn and 1 O", "bonds_broken": "3 Zn–O", "bonds_made": "4 Zn–O"}, "saddle": {"its_unstable_mode_moves_most": "H", "hydrogen": [{"nearest_O_Å": 1.231, "next_O_Å": 1.27, "between_those_O_Å": 2.5, "nearest_O's_metals": "Zn at 2.12 Å (6 O), Sn at 2.13 Å (6 O), Zn at 2.16 Å (4 O), Zn at 2.31 Å (4 O)", "Bader_charge_e": 0.61}], "atoms_within_3.5_Å_of_the_moving_H_xyz": "H 0.00 0.00 0.00; O -0.42 0.69 0.93; O 0.46 -0.59 -1.02; Zn 1.02 -0.85 1.86; Al 0.29 0.82 -2.18; Zn 1.24 2.06 0.84; Zn -2.27 1.27 0.05; O 0.93 2.19 -1.08; Zn -1.52 -1.94 -1.02; O 2.32 0.51 1.25; Al 1.31 -2.24 -0.69; O -1.45 1.54 -1.88; O -2.77 -0.75 -0.27; O 2.02 -2.10 0.89; O -0.14 -3.15 -0.47; Sn -1.14 0.90 2.93; O -0.26 -1.00 3.26", "imaginary_wavenumber_cm⁻¹": 1084}, "end": {"hydrogen_is": "a hydroxyl", "hydrogen": [{"nearest_O_Å": 0.977, "next_O_Å": 2.08, "between_those_O_Å": 2.99, "nearest_O's_metals": "Zn at 2.09 Å (6 O), Sn at 2.11 Å (6 O), Zn at 2.15 Å (4 O)", "Bader_charge_e": 0.59}]}, "end_over_the_start_eV": {"r²SCAN": 0.36, "HSE06": 0.43, "DD-PBE0": 0.45, "HISS": 0.53, "HSE06, relaxed": 0.43}, "barrier_eV": {"r²SCAN": 0.7, "HSE06": 0.78, "DD-PBE0": 0.82, "HISS": 0.95, "HSE06, relaxed": 0.78}, "barrier's_range_across_methods": {"eV": 0.24, "percent_of_their_mean": 30}, "zero-point_change_eV": -0.15, "rates": {"100 °C": {"prefactor_THz": 1000.0, "log10_of_the_rate_per_second": {"r²SCAN": 5.5, "HSE06": 4.5, "DD-PBE0": 4.0, "HISS": 2.2, "HSE06, relaxed": 4.5}, "range_in_decades": 3.3, "H's_rate_over_D's": 4.8}, "250 °C": {"prefactor_THz": 230.0, "log10_of_the_rate_per_second": {"r²SCAN": 7.6, "HSE06": 6.8, "DD-PBE0": 6.5, "HISS": 5.3, "HSE06, relaxed": 6.8}, "range_in_decades": 2.4, "H's_rate_over_D's": 2.9}, "400 °C": {"prefactor_THz": 120.0, "log10_of_the_rate_per_second": {"r²SCAN": 8.8, "HSE06": 8.2, "DD-PBE0": 7.9, "HISS": 7.0, "HSE06, relaxed": 8.2}, "range_in_decades": 1.8, "H's_rate_over_D's": 2.2}}}, {"hop": "the proton moves to another O", "saddles_on_the_way": 4, "at_the_highest": "a rearrangement on the way", "H_moves_Å": [1.78], "film's_change": {"furthest_move": "Sn by 1.17 Å", "move_over_0.5_Å": "1 Sn, 3 Zn and 1 O", "bonds_broken": "2 Sn–O and 3 Zn–O", "bonds_made": "1 Sn–O and 4 Zn–O"}, "saddle": {"its_unstable_mode_moves_most": "Sn", "hydrogen": [{"nearest_O_Å": 0.983, "next_O_Å": 2.18, "between_those_O_Å": 2.98, "nearest_O's_metals": "Sn at 2.10 Å (6 O), Sn at 2.16 Å (4 O), Zn at 2.31 Å (6 O)", "Bader_charge_e": 0.62}], "moving_O's_metals": "Zn at 1.94 Å (4 O), Zn at 1.99 Å (4 O), Sn at 2.05 Å (6 O)", "atoms_within_3.5_Å_of_the_moving_O_xyz": "O 0.00 0.00 0.00; Zn -0.02 0.40 -1.90; Zn 0.23 1.85 0.71; Sn -1.13 -1.04 1.36; O 0.81 -1.39 2.09; O -1.42 0.75 2.31; O 1.92 0.18 -2.06; Sn 2.54 -1.17 0.82; O 2.93 0.70 0.72; O -2.89 -1.07 0.42; H 0.97 -0.85 2.90; O -1.06 -3.01 0.49; O 1.73 2.92 -0.31; O -1.14 3.19 0.40; O -2.58 1.50 -1.73; O 0.86 2.11 2.64", "imaginary_wavenumber_cm⁻¹": 76}, "end": {"hydrogen_is": "a hydroxyl", "hydrogen": [{"nearest_O_Å": 0.972, "next_O_Å": 2.35, "between_those_O_Å": 3.21, "nearest_O's_metals": "Sn at 2.05 Å (6 O), Zn at 2.14 Å (6 O)", "Bader_charge_e": 0.59}]}, "end_over_the_start_eV": {"r²SCAN": 0.34, "HSE06": 0.29, "DD-PBE0": 0.27, "HISS": 0.25, "HSE06, relaxed": 0.29}, "barrier_eV": {"r²SCAN": 0.77, "HSE06": 0.78, "DD-PBE0": 0.79, "HISS": 0.86, "HSE06, relaxed": 0.78}, "barrier's_range_across_methods": {"eV": 0.09, "percent_of_their_mean": 11}, "zero-point_change_eV": -0.04, "rates": {"100 °C": {"prefactor_THz": 33.0, "log10_of_the_rate_per_second": {"r²SCAN": 3.1, "HSE06": 3.0, "DD-PBE0": 2.9, "HISS": 1.9, "HSE06, relaxed": 3.0}, "range_in_decades": 1.2, "H's_rate_over_D's": 0.9}, "250 °C": {"prefactor_THz": 32.0, "log10_of_the_rate_per_second": {"r²SCAN": 6.1, "HSE06": 6.0, "DD-PBE0": 5.9, "HISS": 5.2, "HSE06, relaxed": 6.0}, "range_in_decades": 0.9, "H's_rate_over_D's": 0.9}, "400 °C": {"prefactor_THz": 32.0, "log10_of_the_rate_per_second": {"r²SCAN": 7.7, "HSE06": 7.7, "DD-PBE0": 7.6, "HISS": 7.0, "HSE06, relaxed": 7.7}, "range_in_decades": 0.7, "H's_rate_over_D's": 0.9}}}], "notes": ["It also shifts to and from a neighbouring place, over less than 0.2 eV and with too low a barrier back to count as a hop."]}, {"charge": "−1", "start": {"hydrogen_is": "H on metal", "hydrogen": [{"nearest_O_Å": 2.456, "its_metals": "Sn at 1.71 Å (4 O)", "Bader_charge_e": -0.33}]}, "search": "22 relaxations at neighbouring places, 22 NEBs and 31 saddles", "ionising": "It can give electrons to the conduction band, as it becomes a hydroxyl. In r²SCAN the lowest such way found has its top 0.95 eV over the start. That is only an upper bound, and has no rate, since the band lies well over its true edge at this k-point.", "hops": [{"hop": "H moves among the metals", "saddles_on_the_way": 1, "H_moves_Å": [2.15], "film's_change": {"furthest_move": "Zn by 0.80 Å", "move_over_0.5_Å": "1 Zn and 1 O", "bonds_made": "1 Sn–O"}, "saddle": {"its_unstable_mode_moves_most": "H", "hydrogen": [{"nearest_O_Å": 2.41, "its_metals": "Zn at 1.64 Å (3 O), Sn at 2.30 Å (5 O)", "Bader_charge_e": -0.41}], "atoms_within_3.5_Å_of_the_moving_H_xyz": "H 0.00 0.00 0.00; Zn -0.48 1.37 -0.77; Sn 1.38 0.80 1.65; O -0.52 2.03 1.19; O 0.38 -2.43 -0.61; O 2.51 -0.34 0.35; O -1.79 -1.11 1.59; O 1.31 2.19 -1.05; Zn 2.49 0.55 -1.42; O 1.34 -0.53 -2.58; Al 0.28 -1.89 -2.34; O 0.05 0.33 3.09; Sn -1.75 0.92 2.52; Sn 2.20 -2.45 0.27; O -1.59 1.68 -2.42; Al -0.86 -2.57 2.04; O 0.98 -2.56 1.99", "imaginary_wavenumber_cm⁻¹": 242}, "end": {"hydrogen_is": "H on metal", "hydrogen": [{"nearest_O_Å": 2.638, "its_metals": "Zn at 1.59 Å (3 O), Zn at 2.08 Å (4 O)", "Bader_charge_e": -0.44}]}, "end_over_the_start_eV": {"r²SCAN": -0.25, "HSE06": -0.18, "DD-PBE0": -0.16, "HISS": -0.1, "HSE06, relaxed": -0.18}, "barrier_eV": {"r²SCAN": 0.34, "HSE06": 0.41, "DD-PBE0": 0.43, "HISS": 0.51, "HSE06, relaxed": 0.4}, "barrier's_range_across_methods": {"eV": 0.17, "percent_of_their_mean": 41}, "repeats": [{"method": "Exact exchange with RPA correlation in our DFT code, on r²SCAN's orbitals, with a screening cutoff of 200 eV and at the same k-point and structures. The program warns of so coarse a mesh, but in one InGaZnO₄ cell a 2×2×2 one moved a level and two barriers by under 0.01 eV (about 1% of a barrier).", "barrier_eV": 0.48}], "zero-point_change_eV": -0.04, "rates": {"100 °C": {"prefactor_THz": 8.5, "log10_of_the_rate_per_second": {"r²SCAN": 8.4, "HSE06": 7.4, "DD-PBE0": 7.1, "HISS": 6.0, "HSE06, relaxed": 7.5}, "range_in_decades": 2.3, "H's_rate_over_D's": 1.5}, "250 °C": {"prefactor_THz": 6.4, "log10_of_the_rate_per_second": {"r²SCAN": 9.6, "HSE06": 8.9, "DD-PBE0": 8.7, "HISS": 7.9, "HSE06, relaxed": 8.9}, "range_in_decades": 1.7, "H's_rate_over_D's": 1.4}, "400 °C": {"prefactor_THz": 5.6, "log10_of_the_rate_per_second": {"r²SCAN": 10.2, "HSE06": 9.7, "DD-PBE0": 9.5, "HISS": 8.9, "HSE06, relaxed": 9.7}, "range_in_decades": 1.3, "H's_rate_over_D's": 1.3}}}, {"hop": "from H on metal to a hydroxyl", "saddles_on_the_way": 2, "H_moves_Å": [1.72], "film's_change": {"furthest_move": "Zn by 0.96 Å", "move_over_0.5_Å": "1 Zn and 1 O", "bonds_broken": "1 Sn–O and 2 Zn–O", "bonds_made": "1 Al–O and 1 Zn–O"}, "saddle": {"its_unstable_mode_moves_most": "H", "hydrogen": [{"nearest_O_Å": 1.431, "next_O_Å": 2.42, "between_those_O_Å": 2.97, "nearest_O's_metals": "Zn at 1.95 Å (4 O), Zn at 1.98 Å (4 O), Sn at 2.16 Å (6 O)", "its_metals": "Sn at 1.78 Å (4 O)", "Bader_charge_e": 0.03}], "atoms_within_3.5_Å_of_the_moving_H_xyz": "H 0.00 0.00 0.00; O -1.07 0.95 0.11; Sn 1.46 -0.48 0.90; Zn -0.81 1.29 -1.80; O 1.13 1.00 -1.89; Sn -1.88 -0.28 1.70; O -0.12 -0.65 2.49; O 2.27 1.39 0.86; Zn -0.58 2.69 0.90; O -1.83 -2.23 0.68; O 2.57 -1.64 -0.53; Zn 2.23 -0.71 -2.17", "imaginary_wavenumber_cm⁻¹": 945}, "end": {"hydrogen_is": "a hydroxyl", "hydrogen": [{"nearest_O_Å": 0.987, "next_O_Å": 2.43, "between_those_O_Å": 2.9, "nearest_O's_metals": "Zn at 2.00 Å (4 O), Zn at 2.03 Å (4 O), Sn at 2.44 Å (6 O)", "Bader_charge_e": 0.5}], "trapped_electrons": {"of_the_highest_filled_level": "Sn with 3 O has 27% (and gains 1.00 e)"}}, "end_over_the_start_eV": {"r²SCAN": -0.02, "HSE06": -0.04, "DD-PBE0": 0.01, "HISS": 0.2, "HSE06, relaxed": -0.04}, "barrier_eV": {"r²SCAN": 0.74, "HSE06": 0.79, "DD-PBE0": 0.84, "HISS": 0.98, "HSE06, relaxed": 0.79}, "barrier's_range_across_methods": {"eV": 0.24, "percent_of_their_mean": 29}, "zero-point_change_eV": -0.06, "rates": {"100 °C": {"prefactor_THz": 42.0, "log10_of_the_rate_per_second": {"r²SCAN": 3.6, "HSE06": 3.0, "DD-PBE0": 2.3, "HISS": 0.4, "HSE06, relaxed": 3.0}, "range_in_decades": 3.2, "H's_rate_over_D's": 2.4}, "250 °C": {"prefactor_THz": 21.0, "log10_of_the_rate_per_second": {"r²SCAN": 6.2, "HSE06": 5.8, "DD-PBE0": 5.3, "HISS": 3.9, "HSE06, relaxed": 5.7}, "range_in_decades": 2.3, "H's_rate_over_D's": 1.8}, "400 °C": {"prefactor_THz": 16.0, "log10_of_the_rate_per_second": {"r²SCAN": 7.6, "HSE06": 7.3, "DD-PBE0": 6.9, "HISS": 5.9, "HSE06, relaxed": 7.3}, "range_in_decades": 1.8, "H's_rate_over_D's": 1.6}}}]}], "note_on_the_runs": "A run of rough relaxations has up to four, with the time of all and the steps of the longest.", "run_times": ["rough r²SCAN relaxations of a search, in our DFT code, 17 runs (166 atoms): 85 to 1,311 s each on 4 vCPUs (AMD EPYC, AMD EPYC 9755, Intel Xeon).", "rough r²SCAN bands, with their saddles and descents, in our DFT code, 103 runs (166 atoms): 132 to 4,155 s each on 4 vCPUs (AMD EPYC, AMD EPYC 9755, Intel Xeon).", "r²SCAN saddle search and single point, in our DFT code, 6 runs (166 atoms): 393 to 853 s each on 8 vCPUs (Intel Xeon).", "single points in HSE06, DD-PBE0, HISS, with the search for lower states, in our DFT code, 10 runs (166 atoms): 38 to 63 s each on one H100.", "HSE06 saddle search and single point, in our DFT code, 5 runs (166 atoms): 24 to 27 s each on one H100.", "r²SCAN relaxation and single point, in our DFT code, 5 runs (166 atoms): 348 to 788 s each on 8 vCPUs (Intel Xeon).", "HSE06 relaxation and single point, in our DFT code, 5 runs (166 atoms): 21 to 30 s each on one H100.", "the whole cell's rough r²SCAN force constants, by finite differences, in our DFT code, 7 runs (166 atoms): 164 to 195 s each on one H100.", "single point with r²SCAN, then the RPA, in our DFT code, 4 runs (166 atoms): 81 to 89 s each on one H100."]}